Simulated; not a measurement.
{"formula": "Sc5BeAl4", "space_group": "P4/mmm", "property": "orbital make-up of the electronic states", "method": {"name": "r²SCAN, with Löwdin's projections of the states", "program": "our DFT code", "known_error": "In our tests on 61 crystals, our DFT code and VASP agreed within 0.05 eV on a centre and 1 point on a share nine times in ten, but another choice of orbitals often changes a share by 10 to 60% of itself, and typically moves a centre by 0.1 eV, or by 0.3 for an early metal's d and 0.7 for a metal's p."}, "notes": ["Our DFT code projects the states on free atoms' orbitals, made orthogonal by Löwdin's method, and our own script averages over energy, so counts and shares are approximate.", "A shell's centre is the mean energy of the middle 80% of its filled states, over all its element's atoms, and its marks are the means around their 10% and 90% points. Its count includes its share of the bonds, so a formally empty shell has one too.", "Energies are from the Fermi level, and states are counted down to −17 eV. A shell may have gaps between its marks, so its centre is a mean and needn't be a level. Weight in a distant band can pull a mark far out, and the centre too.", "Densities of states are of both spins, and are converged to about 5%, except beside narrow peaks and in dips. Those at the Fermi level are averaged over about 0.1 eV, so beside a steep edge they take in its tail.", "The rest of the states lies in shells that aren't named, such as most elements' outer s, or in no orbital, as between the atoms. Most metals' empty p shells aren't projected on, so their neighbours' counts and shares take in part of that weight.", "The d shell of Sc is wide enough to take in part of the neighbours' states, so its weight in the filled states and at the Fermi level can be too high."], "values": {"filled_shells": {"Sc 3d": {"electrons_per_atom": 1.9, "centre_eV": -1.71, "lower_mark_eV": -4.5, "upper_mark_eV": -0.3}, "Al 3p": {"electrons_per_atom": 2.4, "centre_eV": -2.57, "lower_mark_eV": -5.7, "upper_mark_eV": -0.8}}, "states_at_the_fermi_level_per_eV_per_atom": 0.37, "mean_states_per_eV_per_atom_in_ranges_from_the_fermi_level": {"−1.5 to 0 eV": 0.55, "−0.3 to 0 eV": 0.43, "0 to 0.3 eV": 0.36, "0 to 1.5 eV": 0.83}, "shares_at_the_fermi_level_percent": {"Sc 3d": 76, "Al 3p": 12, "the rest": 12}, "states_at_the_fermi_level_per_eV_per_atom_of_its_element": {"Sc 3d": 0.57, "Al 3p": 0.11}}, "structure": {"cell": {"a": 3.227, "c": 17.813}, "sites": [["Sc", "1a", 0, 0, 0], ["Sc", "2g", 0, 0, 0.2083], ["Sc", "2g", 0, 0, 0.4145], ["Be", "1d", 0.5, 0.5, 0.5], ["Al", "2h", 0.5, 0.5, 0.1043], ["Al", "2h", 0.5, 0.5, 0.3122]], "relaxed_in": "r²SCAN", "starting_structure": "a calculated one from the Alexandria database"}, "ground_state": {"method": "r²SCAN", "program": "our DFT code", "energy_above_hull_meV_per_atom": 24, "magnetic_order": "none"}, "notes_on_the_results": {"notes": ["Within 1.5 eV of the Fermi level the density of states, per eV and atom and averaged over about 0.1 eV, is highest (1.29) at the upper end of that range. Within 1.5 eV of the Fermi level it is lowest (0.33) at +0.25 eV."]}, "run_times": {"this_property": ["Our DFT code, r²SCAN single point with density of states (10 atoms, 363 k-points, 1,600-point k-mesh for the density of states): 14 s on 16 vCPUs (Intel Xeon)."]}}